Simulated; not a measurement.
{"formula": "Ca2Au7Zn12", "space_group": "P-6", "property": "Mössbauer parameters", "of": {"nucleus": "197Au"}, "method": {"name": "r²SCAN", "program": "dft", "known_error": "Those of linear gold(I) were 11 to 38% too small, and those of square-planar gold(III) up to 1.9 mm/s off, most of all where the measured one is near zero."}, "notes": ["Spin–orbit coupling is left out, which can move the gradients at and beside Au. In our tests it moved some heavy elements' by next to nothing, and Bi's in Bi₂Se₃ by over half.", "The line was fitted to shifts from −1.47 to +2.45 mm/s, so one outside that range may be further off."], "caution": "Some of these results are doubtful; see the notes after them.", "structure": {"cell": {"a": 10.101, "c": 4.156}, "sites": [["Ca", "1a", 0, 0, 0], ["Ca", "1d", "1/3", "2/3", 0.5], ["Au", "1e", "2/3", "1/3", 0], ["Au", "3j", 0.0343, 0.4784, 0], ["Au", "3k", 0.2387, 0.231, 0.5], ["Zn", "3j", 0.1563, 0.7731, 0], ["Zn", "3j", 0.3722, 0.1916, 0], ["Zn", "3k", 0.0154, 0.2907, 0.5], ["Zn", "3k", 0.5474, 0.407, 0.5]], "relaxed_in": "r²SCAN", "starting_structure": "a guess, made by putting other elements into another crystal's structure, and relaxing or resizing it with learned potentials"}, "values": {"sites": {"Au1": {"isomer_shift_mm_per_s": null, "quadrupole_splitting_mm_per_s": -0.57, "Vzz_1e21_V_per_m2": -5.35, "asymmetry": 0, "Vzz_axis": "along c"}, "Au2": {"isomer_shift_mm_per_s": null, "quadrupole_splitting_mm_per_s": -0.8, "Vzz_1e21_V_per_m2": -7.36, "asymmetry": 0.42, "Vzz_axis": "at right angles to c"}, "Au3": {"isomer_shift_mm_per_s": null, "quadrupole_splitting_mm_per_s": 2.88, "Vzz_1e21_V_per_m2": 24.7, "asymmetry": 0.78, "Vzz_axis": "at right angles to c"}}}, "ground_state": {"method": "r²SCAN", "program": "dft", "energy_above_hull_meV_per_atom": 0, "magnetic_order": "none"}, "notes_on_the_results": {"notes": ["The parameters are for atoms at rest. Velocities are for the γ ray of 77.3 keV. The splitting has the sign of eQVzz, for the ground level's tabulated quadrupole moment Q of +547 mb (Stone, IAEA, INDC(NDS)-0833, 2021). A site's number counts its element's sites in the structure's order.", "At Au1 the isomer shift comes out as +3.81 mm/s.", "At Au2 the isomer shift comes out as +4.00 mm/s.", "At Au2, a coarser mesh of k-points changes the quadrupole splitting by 0.05 mm/s.", "At Au3 the isomer shift comes out as +4.81 mm/s.", "By Löwdin's projections in the DFT code, Au1's d orbitals hold 9.77 electrons, and dxy + dx²−y² − (dxz + dyz)/2 − dz² is 0.00, with z along the axis of Vzz; Au2's d orbitals hold 9.76 electrons, and dxy + dx²−y² − (dxz + dyz)/2 − dz² is 0.00, with z along the axis of Vzz; Au3's d orbitals hold 9.76 electrons, and dxy + dx²−y² − (dxz + dyz)/2 − dz² is −0.03, with z along the axis of Vzz. These counts move charge from anions to cations, so they compare only between sites with like neighbours, and to about 0.03 electron. A positive imbalance makes Vzz more positive, but uneven p orbitals, which aren't counted, often outweigh it.", "The isomer shift is against a source in Pt, from the density at the nucleus by a straight line that is fitted to the measured shifts of 12 sites. It misses those by nearly a fifth of their range, so the shift isn't given as a value.", "The remaining notes are on the crystal's structure and ground state.", "Learned potentials relaxed some other structures of this formula and put them higher, and DFT didn't calculate them, so one may still be lower."]}, "run_times": {"this_property": ["r²SCAN single point with electric field gradients (21 atoms, 735 k-points): 2.5 min on 4 vCPUs (Intel Xeon).", "r²SCAN single point with electric field gradients on a coarser k-mesh as a check (21 atoms, 300 k-points): 2.7 min on 4 vCPUs (Intel Xeon).", "r²SCAN single point (21 atoms, 300 k-points): 32 s on 16 vCPUs (AMD EPYC).", "Together these used 29 vCPU-minutes."]}}